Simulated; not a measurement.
{"formula": "CsAcMnSe3", "space_group": "Cmcm", "property": "electric field gradients and quadrupole couplings", "method": {"name": "r²SCAN+rVV10", "program": "dft", "known_error": "In our tests on 74 crystals, none a known magnet or with a U, 83 quadrupole couplings lay typically 10% from the measured ones, but small ones can be far off, and in four salts with nearly degenerate d orbitals Fe's Mössbauer splittings were mostly 1.6 to 3 times too large."}, "notes": ["The gradients are for atoms at rest. Vzz is the tensor's principal value of largest size. A coupling is the size of eQVzz/h, for the isotope's tabulated quadrupole moment Q (Stone, IAEA, INDC(NDS)-0833, 2021). A site's number counts its element's sites in the structure's order.", "We haven't compared a gradient at Ac with measurement, so the known error doesn't cover it.", "The gradients are those of the magnetic state, whose order, uneven filling of the orbitals or slight distortion can give a site a gradient or an asymmetry that the structure's symmetry forbids. Where it makes a site's atoms differ, the largest is given. An NQR line leaves out the hyperfine field of that order, which would split it.", "The values leave out spin–orbit coupling.", "The remaining notes are on the crystal's structure and ground state.", "Without a U, the gap in r²SCAN+rVV10 of a compound with moments on an open d shell can be several times too narrow.", "r²SCAN+rVV10 can choose the wrong magnetic order, or give one to a crystal that really has none."], "caution": "Some of these results are doubtful; see the notes after them.", "values": {"sites": {"Cs": {"Vzz_1e21_V_per_m2": -1.64, "asymmetry": 0.84, "isotope": "133Cs", "quadrupole_coupling_size_MHz": 0.136, "highest_NQR_line_MHz": 0.027}, "Mn": {"Vzz_1e21_V_per_m2": -4.2, "asymmetry": 0.27, "Vzz_axis": "along c", "isotope": "55Mn", "quadrupole_coupling_size_MHz": 33.5, "highest_NQR_line_MHz": 9.9}, "Ac": {"Vzz_1e21_V_per_m2": 17.9, "asymmetry": 0.03}, "Se1": {"Vzz_1e21_V_per_m2": 9.99, "asymmetry": 0.47}, "Se2": {"Vzz_1e21_V_per_m2": 9.07, "asymmetry": 0.26}}}, "structure": {"cell": {"a": 4.476, "b": 15.474, "c": 11.976}, "sites": [["Cs", "4c", 0, 0.2606, 0.25], ["Mn", "4c", 0, 0.5409, 0.25], ["Ac", "4a", 0, 0, 0], ["Se", "4c", 0, 0.9491, 0.25], ["Se", "8f", 0, 0.3738, 0.573]], "relaxed_in": "r²SCAN+rVV10", "starting_structure": "a guess, made by putting other elements into another crystal's structure, and relaxing or resizing it with learned potentials"}, "ground_state": {"method": "r²SCAN+rVV10", "program": "dft", "energy_above_hull_meV_per_atom": 44, "magnetic_order": "antiferromagnetic"}, "notes_on_the_results": {"notes": ["By Löwdin's projections, Mn's d orbitals hold 5.36 electrons, and dxy + dx²−y² − (dxz + dyz)/2 − dz² is −0.04, with z along the axis of Vzz. These counts move charge from anions to cations, so they compare only between sites with like neighbours, and to about 0.03 electron. A positive imbalance makes Vzz more positive, but uneven p orbitals, which aren't counted, often outweigh it.", "Where the asymmetry is near 1, Vzz's sign and axis say little."]}, "run_times": {"this_property": ["r²SCAN+rVV10 single point with electric field gradients (24 atoms, 48 k-points, spin-polarised): 90 s on 16 vCPUs (Intel Xeon).", "r²SCAN+rVV10 single point (24 atoms, 48 k-points, spin-polarised): 2.2 min on 16 vCPUs (Intel Xeon).", "Together these used 60 vCPU-minutes."]}}